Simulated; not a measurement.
{"formula": "IrVO5", "space_group": "C2/c", "property": "a calculation that gave no result", "of": {"calculation": "the phonons' Boltzmann equation", "settings": {"functional": "r2SCAN", "temperature": 300, "grain": 100}}, "method": {"name": "the phonons' Boltzmann equation, for the crystal as relaxed in r²SCAN", "program": "dft"}, "notes": ["The remaining notes are on the crystal's structure and ground state.", "Without a U, r²SCAN can turn an insulating oxide or halide with moments into a metal.", "r²SCAN can give a metal moments that are too large, or that the real one lacks, and can choose the wrong order."], "caution": "The crystal's structure or ground state is in some doubt; see the notes after the results.", "structure": {"cell": {"a": 7.637, "b": 7.628, "c": 7.215, "beta": 119.27}, "sites": [["Ir", "4a", 0, 0, 0], ["V", "4e", 0, 0.3844, 0.25], ["O", "4e", 0, 0.9535, 0.25], ["O", "8f", 0.0161, 0.2506, 0.4469], ["O", "8f", 0.2065, 0.4809, 0.844]], "relaxed_in": "r²SCAN", "starting_structure": "a calculated one from the Alexandria database"}, "ground_state": {"method": "r²SCAN", "program": "dft", "energy_above_hull_meV_per_atom": 64, "magnetic_order": "antiferromagnetic"}, "notes_on_the_results": {"notes": ["The conductivity isn't settled, since in 2 of the first 2 pairs of displaced supercells the electrons settled with other magnetic moments than the crystal's at rest. The supercells have other k-points and another smearing than the ground state, which can change a metal's moments too.", "The remaining notes are on the crystal's structure and ground state.", "Spin–orbit coupling takes the ground state's density of states at the Fermi level from 0.11 to 0.15 per eV per atom.", "The moments vanish in a run with spin–orbit coupling, so the magnetic order that is given may exist only without it."]}, "run_times": {"this_calculation": ["Drawing of randomly displaced supercells: 2 s on 4 vCPUs (AMD EPYC).", "r²SCAN single point, 4 runs (spin-polarised): from 62 s (42 atoms, 32 k-points) to 2.2 min (70 atoms, 24 k-points) on 16 vCPUs (AMD EPYC), summing to 6.7 min.", "Together these used 1.8 vCPU-hours."]}}